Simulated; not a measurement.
{"formula": "Y2Sc3Sb2", "space_group": "C2/m", "property": "relaxed structure and formation energy", "method": {"name": "r²SCAN+rVV10", "program": "dft", "known_error": "On compounds with a large volume per atom in our tests, it missed measured formation enthalpies by 0.06 eV per atom and volumes by 1.7% on average. Its competing phases and elements may have used any of our builds. Put on one zero, their energies agreed within 0.13 meV per atom in nine of ten, but about one magnetic run in fifty ended in another state."}, "notes": ["A learned potential took the relaxation's first steps, and DFT finished it. No distortion of lower symmetry was looked for, except any that an order of spins or orbitals brings, so the crystal may be unstable against one.", "The values with spin–orbit coupling rest on a further run, with no atom moved and the spins started along c. All the others leave it out.", "The hull is built from a list of measured and predicted phases of these elements, in the same method. Most of those were relaxed by a learned potential and then loosely by DFT, which in a few left the potential's cell as it was.", "In our tests the cohesive energies of 22 transition metals missed by 0.4 eV per atom on average, and a compound carries its elements' errors in proportion.", "The states at the Fermi level are averaged over about 0.1 eV.", "A label such as Sc1 counts that element's sites, in the structure's order.", "The formation energy is relative to hcp Y (ferromagnetic in r²SCAN+rVV10, unlike the real metal; the moments lower that metal by about 40 meV per Y atom), hcp Sc (ferromagnetic in r²SCAN+rVV10, unlike the real metal; the moments lower that metal by about 40 meV per Sc atom) and rhombohedral Sb.", "Our list of phases has no other structure of this formula, so none was compared.", "r²SCAN+rVV10 can give a metal moments that are too large, or that the real one lacks, and can choose the wrong order."], "caution": "Some of these results are doubtful; see the notes after them.", "structure": {"cell": {"a": 11.521, "b": 4.155, "c": 8.197, "beta": 111.92}, "sites": [["Y", "4i", 0.3668, 0, 0.2147], ["Sc", "2a", 0, 0, 0], ["Sc", "4i", 0.123, 0, 0.4432], ["Sb", "4i", 0.3372, 0, 0.7928]], "relaxed_in": "r²SCAN+rVV10", "before_relaxation": {"source": "a calculated one from the Alexandria database", "space_group": "C2/m", "cell": {"a": 11.555, "b": 4.18, "c": 8.157, "beta": 111.26}, "sites": [["Y", "4i", 0.3688, 0, 0.2168], ["Sc", "2a", 0, 0, 0], ["Sc", "4i", 0.1238, 0, 0.4439], ["Sb", "4i", 0.3354, 0, 0.7937]]}}, "values": {"formation_energy_eV_per_atom": -0.78, "energy_above_hull_meV_per_atom": 102, "cohesive_energy_eV_per_atom": 4.63, "band_gap_eV": 0.0, "states_at_fermi_level_per_eV_per_atom": 0.58, "unenhanced_sommerfeld_coefficient_mJ_per_K2_per_mol_of_atoms": 1.36, "density_g_per_cm3": 5.07, "volume_Å3_per_atom": 26.0, "magnetic_order": "antiferromagnetic", "kind_of_order_is_decided_in_this_method": false, "net_moment_μB_per_formula_unit": 0.0, "formation_energy_with_spin_orbit_eV_per_atom": -0.78, "band_gap_with_spin_orbit_eV": 0.0, "states_at_fermi_level_with_spin_orbit_per_eV_per_atom": 0.58, "dimensions_of_bonding": 3, "is_polar": false, "nearest_neighbours_Å": {"Sc–Sb": 2.89, "Y–Sb": 3.12}, "neighbours": {"Y": "4 Sb (2 at 3.12, 1 at 3.35 and 1 at 3.43 Å) and 6 Sc (2 at 3.43, 2 at 3.46 and 2 at 3.52 Å)", "Sc1": "4 Sb at 2.89 Å, 2 Sc at 3.37 Å and 4 Y at 3.43 Å", "Sc2": "3 Sb (2 at 2.99 and 1 at 3.00 Å), 4 Sc (1 at 3.30, 1 at 3.37 and 2 at 3.42 Å) and 4 Y (2 at 3.46 and 2 at 3.52 Å)", "Sb": "5 Sc (2 at 2.89, 2 at 2.99 and 1 at 3.00 Å) and 4 Y (2 at 3.12, 1 at 3.35 and 1 at 3.43 Å)"}, "lowest_mixture_of_other_formulas": [{"formula": "YScSb", "space_group": "P4/nmm", "share_of_atoms": 0.857, "formation_energy_eV_per_atom": -1.03, "structure_is_by_analogy": true}, {"formula": "Sc", "share_of_atoms": 0.143}], "energy_above_that_mixture_meV_per_atom": 102}, "notes_on_the_results": {"notes": ["The magnetic order is undecided, since the lowest states are too close to rank with confidence."]}, "run_times": {"relaxation_and_ground_state": ["The learned potential PET-MAD, first guess at the structure, which DFT may not use (7 atoms): 12 s on 4 vCPUs (Intel Xeon).", "r²SCAN+rVV10 single point, 2 runs (7 atoms): 13 s (200 k-points, light settings) and 25 s (54 k-points, spin-polarised) on 4 vCPUs (Intel Xeon).", "r²SCAN+rVV10 single point, 22 runs (spin-polarised): from 7 s (7 atoms, 240 k-points, light settings) to 2.2 min (14 atoms, 288 k-points) on 16 vCPUs, summing to 9.2 min.", "r²SCAN+rVV10 relaxation, 2 runs (spin-polarised): 24 s (7 atoms, 240 k-points, 6 steps) and 62 s (14 atoms, 120 k-points, 5 steps) on 16 vCPUs.", "r²SCAN+rVV10 single point with band energies (14 atoms, 288 k-points, bands at 183 k-points, spin-polarised): 96 s on 16 vCPUs (Intel Xeon).", "r²SCAN+rVV10 single point with density of states (14 atoms, 60 k-points, 480-point k-mesh for the density of states, spin-polarised): 30 s on 16 vCPUs (Intel Xeon).", "r²SCAN+rVV10+SOC single point with density of states (14 atoms, 60 k-points, 480-point k-mesh for the density of states): 4.1 min on 16 vCPUs (Intel Xeon).", "Together these used 4.5 vCPU-hours."]}}